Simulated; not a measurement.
{"formula": "CsSbO2", "space_group": "C2/c", "property": "band gap under pressure", "method": {"name": "r²SCAN, from cells of slightly less and more volume with the shape and atoms relaxed, at 0 K", "program": "dft", "known_error": "In our tests of r²SCAN on nine mostly stiff crystals without moments, the gap's dE/d ln V was on average 1.0 eV from the measured one and its dE/dP 7 meV per GPa, though a soft crystal's error per GPa can be many times that."}, "notes": ["The slopes leave out spin–orbit coupling, which can change them.", "The remaining notes are on the crystal's structure and ground state.", "The gap in r²SCAN is typically 20 to 30% too narrow, by our tests."], "caution": "Some of these results are doubtful; see the notes after them.", "structure": {"cell": {"a": 8.119, "b": 10.004, "c": 5.583, "beta": 121.77}, "sites": [["Cs", "4e", 0, 0.1478, 0.25], ["Sb", "4e", 0, 0.5797, 0.25], ["O", "8f", 0.1706, 0.4577, 0.2012]], "relaxed_in": "r²SCAN", "starting_structure": "a measured one from the Crystallography Open Database"}, "values": {"gap_slope_with_pressure_meV_per_GPa": 61.1, "gap_slope_with_log_volume_eV": -1.2, "least_direct_gap_slope_with_log_volume_eV": -0.96, "hydrostatic_bulk_modulus_GPa": 19.6}, "ground_state": {"method": "r²SCAN", "program": "dft", "energy_above_hull_meV_per_atom": 0, "band_gap_eV": 2.76, "band_gap_with_spin_orbit_eV": 2.76, "magnetic_order": "none"}, "notes_on_the_results": {"notes": ["With 2% less and more volume (steps of 0.02 in ln V), and the shape and atoms relaxed, the pressure changes by +0.42 and −0.37 GPa, which is a bulk modulus of 19.6 GPa. Each 1% of volume changes a by 0.19%, b by 0.85% and c by 0.05%, and the angles too.", "The r²SCAN gap changes by +24 meV when squeezed and by −24 meV when stretched, so dE/d ln V is −1.20 eV and dE/dP is 61.1 meV per GPa.", "The least direct gap changes by +19 meV when squeezed and by −20 meV when stretched, so its dE/d ln V is −0.96 eV and its dE/dP is 48.9 meV per GPa.", "A slope of under 1 eV in the volume is within the method's error, so even its sign is unsure."]}, "run_times": {"this_property": ["r²SCAN relaxation in a fixed cell, 9 runs (8 atoms, 224 k-points): from 10 s (1 step) to 17 s (5 steps) on 16 vCPUs (AMD EPYC), summing to 2.0 min.", "r²SCAN single point with band energies, 3 runs (8 atoms, 48 k-points): from 10 s (bands at 54 k-points) to 10 s (bands at 63 k-points) on 4 vCPUs (AMD EPYC), summing to 30 s.", "Together these used 34 vCPU-minutes."]}}